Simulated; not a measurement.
{"formula": "Pd3Ag2Zn", "space_group": "Cmmm", "property": "optical response and colour of a metal", "method": {"name": "r²SCAN", "program": "dft", "known_error": "In our tests on 21 metals, its reflectance near 633 nm missed the measured one by 4 percentage points in the median, but by 19 to 28 in copper, TiN and AuAl₂, and in an earlier test by 38 in VN."}, "notes": ["The spectrum is that of independent particles, without local fields or spin–orbit coupling. The free electrons' damping isn't calculated, but taken as 0.1 eV. The transitions between bands are smeared by 0.1 eV, and their lifetimes, which would smooth peaks and dips, are left out.", "A reflectance is a flat surface's at normal incidence, and the colour is that of its mirror reflection in daylight. They and ε are means over polarisations. The film is free-standing and has that mean ε, and the sunlight is AM1.5G. The sphere is far smaller than the wavelength, and a value for a range is a mean over photon energy.", "r²SCAN puts the filled d bands of Ag too high, so any transitions from them begin too low, in a true metal by some tenths of an eV.", "The lowest plasmon is taken as the first energy at which ε₁ rises through zero with an ε₂ under 2, or under 5 if that zero is sharp."], "structure": {"cell": {"a": 4.349, "b": 13.05, "c": 6.508}, "sites": [["Pd", "4k", 0, 0, 0.2608], ["Pd", "8n", 0, 0.3266, 0.2736], ["Ag", "2b", 0.5, 0, 0], ["Ag", "2c", 0.5, 0, 0.5], ["Ag", "4i", 0, 0.1659, 0], ["Zn", "4j", 0, 0.1608, 0.5]], "relaxed_in": "r²SCAN", "starting_structure": "a calculated one from the Alexandria database"}, "values": {"unscreened_plasma_energy_of_free_electrons_eV": 5.77, "least_unscreened_plasma_energy_over_polarisations_eV": 5.51, "polarisation_of_plasmon_and_onset": "none, as they are those of the mean ε", "lowest_plasmon_eV": null, "interband_onset_eV": null, "reflectance_percent": {"450 nm": 55, "550 nm": 60, "633 nm": 61, "650 nm": 61}, "permittivity_at_633_nm": {"ε1": -7.1, "ε2": 18}, "interband_ε2": {"0.5 eV": 19, "0.75 eV": 16, "1 eV": 24, "1.25 eV": 27, "1.5 eV": 24, "2 eV": 17, "3 eV": 8.8, "5 eV": 4.5}, "plasmonic_quality_−ε1/ε2_at_633_nm": 0.39, "colour_CIELAB": {"L*": 82, "a*": -1, "b*": 4, "C*": 5}, "sunlight_absorbed_by_an_opaque_piece_percent": 36, "daylight_through_a_10_nm_film_percent": 27, "width_of_hyperbolic_range_eV": 0.0, "absorption_of_a_small_sphere_in_water_um2_per_um3": {"400 to 700 nm": 21, "700 to 1350 nm": 5.5}, "mean_interband_ε2_from_800_to_2500_nm": 22}, "ground_state": {"method": "r²SCAN", "program": "dft", "energy_above_hull_meV_per_atom": 19, "magnetic_order": "none"}, "notes_on_the_results": {"notes": ["The free electrons' plasma energy is 5.77 eV (5.9 along a, 5.9 along b and 5.5 along c). The mean ε₁ first rises through zero at 6.40 eV, but with an ε₂ of 2.7 that is too damped to count as a plasmon. With such a loss a zero counts only if its width is under a fifth of its energy, and this one's width is 3.57 eV. The mean ε has no plasmon up to 24 eV.", "Up to 8 eV, the mean ε₂ of the transitions between bands has a local peak of 27 at 1.2 eV. It is already over 1 at 0.3 eV, the lowest energy that is looked at, so no onset is given.", "The absorption of a small sphere of it in water has no strong, clear peak between 0.5 and 5 eV, but rises to 98 μm² per μm³ by 5 eV. The sphere's plasmon needs ε₁ near −3.5 and a small ε₂."]}, "run_times": {"this_property": ["r²SCAN single point with independent-particle optics (12 atoms, 320 k-points, 80-point k-mesh for the optics, 193 bands, k·p interpolation between the k-points): 2.5 min on 4 vCPUs (AMD EPYC)."]}}